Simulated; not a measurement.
{"formula": "Fe3GaN", "space_group": "R-3m", "property": "relaxed structure and formation energy", "method": {"name": "r²SCAN", "program": "dft", "known_error": "On magnetic metals in our tests, it missed measured formation enthalpies by 0.08 eV per atom and volumes by 2% on average. Its competing phases and elements may have used any of our builds. Put on one zero, their energies agreed within 0.13 meV per atom in nine of ten, but about one magnetic run in fifty ended in another state."}, "notes": ["A learned potential took the relaxation's first steps, and DFT finished it. No distortion of lower symmetry was looked for, except any that an order of spins or orbitals brings, so the crystal may be unstable against one.", "The hull is built from a list of measured and predicted phases of these elements, in the same method. Most of those were relaxed by a learned potential and then loosely by DFT, which in a few left the potential's cell as it was.", "In our tests the cohesive energies of 22 transition metals missed by 0.4 eV per atom on average, and a compound carries its elements' errors in proportion.", "r²SCAN can give a metal moments that are too large, or that the real one lacks, and can choose the wrong order.", "r²SCAN puts the magnetic metals Cr, Fe and Co too low in energy beside many of their compounds, so this crystal's energy above the hull may be too high."], "caution": "Some of these results are doubtful; see the notes after them.", "structure": {"cell": {"a": 5.311, "c": 6.841}, "sites": [["Fe", "9d", 0.5, 0, 0.5], ["Ga", "3b", 0, 0, 0.5], ["N", "3a", 0, 0, 0]], "relaxed_in": "r²SCAN", "before_relaxation": {"source": "a calculated one from the Materials Project", "space_group": "Pm-3m", "cell": {"a": 3.729}, "sites": [["Fe", "3c", 0, 0.5, 0.5], ["Ga", "1a", 0, 0, 0], ["N", "1b", 0.5, 0.5, 0.5]]}}, "values": {"formation_energy_eV_per_atom": -0.086, "energy_above_hull_meV_per_atom": 175, "cohesive_energy_eV_per_atom": 4.41, "band_gap_eV": 0.0, "states_at_fermi_level_per_eV_per_atom": 0.19, "unenhanced_sommerfeld_coefficient_mJ_per_K2_per_mol_of_atoms": 0.44, "density_g_per_cm3": 7.49, "volume_Å3_per_atom": 11.14, "magnetic_order": "antiferromagnetic", "kind_of_order_is_decided_in_this_method": true, "net_moment_μB_per_formula_unit": 0.0, "dimensions_of_bonding": 3, "is_polar": false, "nearest_neighbours_Å": {"Fe–N": 1.91, "Fe–Ga": 2.66}, "neighbours": {"Fe": "2 N at 1.91 Å (180° apart), 8 Fe (4 at 2.66 and 4 at 2.75 Å) and 4 Ga (2 at 2.66 and 2 at 2.75 Å)", "Ga": "12 Fe (6 at 2.66 and 6 at 2.75 Å) [cuboctahedron]", "N": "6 Fe at 1.91 Å [NFe₆ octahedron]"}, "shortest_distances_of_other_pairs_Å": {"Ga–Ga": 3.82}, "lowest_mixture_of_other_formulas": [{"formula": "Fe", "share_of_atoms": 0.6}, {"formula": "GaN", "space_group": "P6_3mc", "share_of_atoms": 0.4, "formation_energy_eV_per_atom": -0.653, "structure_is_from": "the Materials Project"}], "energy_above_that_mixture_meV_per_atom": 175}, "notes_on_the_results": {"notes": ["The states at the Fermi level are averaged over about 0.1 eV. Its bands overlap so little that this average may be what gives it most of them, so they and the Sommerfeld coefficient are only rough.", "The crystal's relaxation began in space group Pm-3m with 5 atoms in the primitive cell, and didn't keep that symmetry.", "The formation energy is relative to ferromagnetic bcc Fe, α-Ga and N₂ molecules.", "No other structure of this formula was found to lie lower.", "Against the structure on which the magnetic orders were first compared, the lowest one's relaxation strains the crystal by up to 4.2%.", "It has no gap, as the valence and conduction bands overlap, by at least 0.18 eV.", "Its bands, in r²SCAN, touch or overlap only slightly, and that functional can close a real gap."]}, "run_times": {"relaxation_and_ground_state": ["r²SCAN single point, 19 runs: from 3 s (5 atoms, 256 k-points, spin-polarised) to 30 s (10 atoms, 9×9×9 k-mesh, spin-polarised) on 4 vCPUs, summing to 3.5 min.", "r²SCAN relaxation, 2 runs (spin-polarised, 6 steps): 10 s (10 atoms, 7×7×7 k-mesh) and 11 s (5 atoms, 686 k-points) on 4 vCPUs.", "r²SCAN single point with band energies, 4 runs (10 atoms, 9×9×9 k-mesh, spin-polarised): from 29 s (bands at 209 k-points) to 3.2 min (bands at 688 k-points) on 4 vCPUs (Intel Xeon), summing to 4.8 min.", "Together these used 34 vCPU-minutes."]}}